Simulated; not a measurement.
{"formula": "BaCu2Sn", "space_group": "R-3m", "property": "plasma frequency and Fermi velocity", "method": {"name": "r²SCAN", "program": "The DFT code and BoltzTraP2 26.3.1", "known_error": "In our tests on 28 metals, its plasma frequencies missed the measured ones by 13% in the median and were mostly too high, most of all in the magnets Fe and FeSn, at 1.7 and 2.6 times the measured."}, "notes": ["BoltzTraP2 interpolated the bands from 550 irreducible k-points. The sums over the Fermi surface are at 300 K, without spin–orbit coupling. The plasma frequency is Drude's, unscreened. All electrons are taken to have one mean free path λ, which isn't calculated. Correlations that make electrons heavier are left out."], "structure": {"cell": {"a": 4.506, "c": 16.961}, "sites": [["Ba", "3a", 0, 0, 0], ["Cu", "6c", 0, 0, 0.1876], ["Sn", "3b", 0, 0, 0.5]], "relaxed_in": "r²SCAN", "starting_structure": "a calculated one from the Alexandria database"}, "values": {"plasma_frequency_eV": 4.18, "rms_fermi_velocity_1e5_m_per_s": 7.11, "resistivity_times_mean_free_path_1e-16_ohm_m2": 21.2, "lowest_plasma_frequency_eV": 2.52, "highest_plasma_frequency_eV": 4.8, "resistivity_times_mean_free_path_along_best_axis_1e-16_ohm_m2": 16.9, "resistivity_times_mean_free_path_along_worst_axis_1e-16_ohm_m2": 43.6}, "ground_state": {"method": "r²SCAN", "program": "dft", "energy_above_hull_meV_per_atom": 135, "magnetic_order": "none"}, "notes_on_the_results": {"notes": ["The plasma frequency is 4.80 eV in the ab plane and 2.52 along c, with a root mean square of 4.18. On their own k-mesh, these sums have 0.33 states per eV and atom at the Fermi level.", "The resistivity times λ is 16.9 × 10⁻¹⁶ Ω m² in the ab plane and 43.6 along c, with a harmonic mean of 21.2."]}, "run_times": {"this_property": ["r²SCAN single point with band energies, 4 runs (4 atoms, 500 k-points): from 9 s (bands at 264 k-points) to 21 s (bands at 80 k-points) on 4 vCPUs, summing to 53 s.", "r²SCAN single point with band energies (4 atoms, 500 k-points, bands at 550 k-points): 8 s on 16 vCPUs (Intel Xeon).", "BoltzTraP2, band interpolation and Boltzmann transport, 3 runs (4 atoms, 3 bands): from 7 s (550 irreducible k-points) to 9 s (264 irreducible k-points) on 4 vCPUs (AMD EPYC), summing to 24 s.", "Together these used 7.3 vCPU-minutes."]}}